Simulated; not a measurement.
{"formula": "SnO", "space_group": "Pca2_1", "property": "Pockels effect", "method": {"name": "r²SCAN perturbation theory for χ⁽²⁾, the Raman tensors and the Born charges, and r²SCAN+rVV10 finite displacements for the vibrations at Γ, in a clamped cell at 0 K and at low optical frequency", "program": "The DFT code, with our own scripts for combining those by Veithen, Gonze and Ghosez's formula", "known_error": "In our tests on ten bulk crystals with gaps over 1.5 eV in r²SCAN, a main entry was typically 16% from the measured one and 0.6 to 1.3 times it, but three or four times off against films of AlN and GaN, and other entries were rougher."}, "notes": ["r is in Voigt's notation, with x, y and z along a, b and c. Symmetry gives the entries that aren't listed, and all change sign in the inverted crystal.", "Each largest value is over all polarisations of the light and directions of the field. The field's sense, which isn't given, is the one that makes r positive, and its parts' signs follow that.", "A field E changes the refractive index n by −n³rE/2.", "A direction in square brackets is a lattice vector's.", "Where a cation has a lone pair, as Pb, Bi and Sn can, r²SCAN can greatly overstate the polar distortion, as it did in PbTiO₃ and Sn₂P₂S₆.", "The values leave out spin–orbit coupling.", "The remaining notes are on the crystal's structure and ground state.", "The gap in r²SCAN+rVV10 is typically 20 to 30% too narrow, by our tests."], "caution": "The crystal's structure or ground state is in some doubt; see the notes after the results.", "structure": {"cell": {"a": 5.343, "b": 5.617, "c": 5.07}, "sites": [["Sn", "4a", 0.0211, 0.2296, 0], ["O", "4a", 0.1267, 0.1008, 0.3729]], "relaxed_in": "r²SCAN+rVV10", "starting_structure": "a calculated one from the Alexandria database"}, "values": {"largest_r_pm_per_V": 1.52, "largest_n3r_pm_per_V": 23.4, "largest_n3r_over_the_permittivity_along_the_field_pm_per_V": 1.87, "of_the_largest_r": {"light_polarised": "along [011]", "field": "at θ = 14° from z and φ = 90° from x", "electrons_part_pm_per_V": 0.48, "ions_part_pm_per_V": 1.05, "clamped_permittivity_along_the_field": 12.6, "vibrations_that_give_most": [{"frequency_cm-1": 157, "part_pm_per_V": 1.54, "kinetic_energy": "81% on O and 19% on Sn"}, {"frequency_cm-1": 422, "part_pm_per_V": -0.36, "kinetic_energy": "93% on O"}]}, "of_the_largest_n3r": {"light_polarised": "at θ = 39° from z and φ = 90° from x", "field": "at θ = 13° from z and φ = 90° from x", "refractive_index": 2.489, "r_pm_per_V": 1.52, "electrons_part_pm_per_V": 0.63, "ions_part_pm_per_V": 0.89, "vibrations_that_give_most": [{"frequency_cm-1": 157, "part_pm_per_V": 1.32, "kinetic_energy": "81% on O and 19% on Sn"}, {"frequency_cm-1": 422, "part_pm_per_V": -0.37, "kinetic_energy": "93% on O"}]}, "of_the_largest_n3r_over_the_permittivity": {"light_polarised": "at θ = 42° from z and φ = 90° from x", "field": "at θ = 24° from z and φ = 90° from x", "refractive_index": 2.487, "r_pm_per_V": 1.5, "electrons_part_pm_per_V": 0.56, "ions_part_pm_per_V": 0.94, "clamped_permittivity_along_the_field": 12.3, "vibrations_that_give_most": [{"frequency_cm-1": 157, "part_pm_per_V": 1.3, "kinetic_energy": "81% on O and 19% on Sn"}, {"frequency_cm-1": 422, "part_pm_per_V": -0.34, "kinetic_energy": "93% on O"}]}, "r_pm_per_V": {"r23": -1.5, "r33": -1.46, "r13": -0.8, "r42": -0.36, "r51": -0.28}, "electrons_parts_pm_per_V": {"r23": -0.02, "r33": -1.06, "r13": 0.17, "r42": -0.02, "r51": 0.17}, "ions_parts_pm_per_V": {"r23": -1.48, "r33": -0.4, "r13": -0.97, "r42": -0.34, "r51": -0.44}, "refractive_indices_for_light_polarised": {"along a": 2.488, "along b": 2.466, "along c": 2.504}}, "measured": ["Measured on SnO (P4/nmm): refractive index 2.78 (at 589 nm)."], "ground_state": {"method": "r²SCAN+rVV10", "program": "dft", "energy_above_hull_meV_per_atom": 59, "magnetic_order": "none"}, "notes_on_the_results": {"notes": ["The electrons' response keeps r²SCAN's own gap, which is about 2.0 eV on its k-mesh, though a mesh can miss the band edges. The cell is clamped, as above its acoustic resonances, so the part that a piezoelectric strain adds is left out.", "The remaining notes are on the crystal's structure and ground state.", "Another structure of this formula, a measured one (COD 1100021) in space group P4/nmm, lies 20 meV per atom below the crystal."]}, "run_times": {"this_property": ["r²SCAN DFPT Raman tensors and χ⁽²⁾ with their ground state (8 atoms, 100 k-points, 294-point k-mesh for the density and further k-points of its own for the field's response): 3.0 min on 16 vCPUs (Intel Xeon).", "r²SCAN+rVV10 finite-difference Γ-point phonons with their ground state (8 atoms, 96 k-points): 63 s on 16 vCPUs (Intel Xeon).", "r²SCAN DFPT permittivity and Born charges with their ground state (8 atoms, 96 k-points, further k-points of its own for the field's response): 16 s on 16 vCPUs (Intel Xeon).", "Together these used 69 vCPU-minutes."]}}